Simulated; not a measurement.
{"material": "amorphous Sb₂₄Ge₂₃In₁₅Te₃₈", "nominal_atomic_percent": {"Ge": 23.0, "In": 15.0, "Sb": 24.0, "Te": 38.0}, "how_its_cells_were_made": "A learned potential (a NEP) cooled 6 melts of about 100 atoms (starting temperature 1200 K) at 0.7 K/ps, under 0.3 GPa, and another, PET-MAD, annealed them. VASP, in r²SCAN+rVV10 without spin, then relaxed each glass's atoms and volume at 0 K. The melts were cooled under a load, which was chosen to bring six trial glasses near their measured densities. So fast a quench leaves more disorder than a real glass has, and the composition may really crystallise or unmix.", "cell": "Number 3 of 6. One cell's values scatter about the glass's.", "atoms_in_the_cell": {"Ge": 22, "In": 15, "Sb": 23, "Te": 37}, "structure": {"method": "A learned potential's quench, last relaxed in r²SCAN+rVV10 by our DFT code.", "cubic_cell_side_angstrom": 14.536, "positions_angstrom": {"Ge": [[1.65, 13.38, 2.26], [1.21, 3.5, 0.28], [11.33, 13.48, 9.34], [4.3, 10.59, 8.37], [1.79, 5.9, 0.82], [6.73, 10.33, 8.28], [3.65, 8.96, 6.61], [3.99, 7.08, 8.22], [0.94, 12.94, 9.29], [9.89, 6.4, 6.68], [9.51, 6.33, 13.32], [7.63, 8.56, 9.74], [9.74, 7.58, 8.88], [5.8, 6.95, 10.02], [5.29, 9.48, 4.78], [8.33, 0.58, 14.33], [5.32, 7.94, 2.78], [0.03, 8.28, 9.86], [8.26, 13.46, 2.97], [12.29, 4.99, 4.42], [8.9, 3.08, 3.42], [11.23, 4.31, 6.61]], "In": [[0.6, 0.97, 10.72], [11.51, 9.85, 11.25], [1.01, 13.33, 14.19], [0.98, 4.47, 7.22], [10.48, 5.25, 2.28], [8.17, 12.25, 12.05], [13.23, 7.98, 7.63], [12.64, 9.66, 14.5], [4.78, 5.81, 12.21], [6.2, 0.59, 6.19], [1.19, 8.94, 3.0], [5.07, 3.84, 3.7], [12.19, 2.85, 12.09], [4.79, 1.23, 12.56], [1.17, 10.6, 10.57]], "Sb": [[10.72, 5.86, 10.74], [13.55, 2.32, 1.39], [13.78, 0.89, 6.8], [12.45, 1.4, 9.32], [9.4, 9.51, 3.32], [3.61, 1.07, 4.83], [7.15, 2.67, 13.07], [7.72, 9.62, 5.87], [10.75, 13.65, 1.98], [12.9, 7.42, 11.83], [7.56, 11.11, 1.65], [8.33, 1.91, 10.6], [5.27, 3.23, 8.53], [6.15, 0.24, 9.21], [10.58, 14.52, 6.25], [7.33, 6.67, 6.06], [4.87, 11.84, 3.65], [4.03, 0.16, 2.14], [9.98, 2.3, 7.85], [5.56, 8.82, 0.28], [11.36, 11.62, 4.01], [8.08, 13.08, 5.56], [2.49, 12.89, 5.01]], "Te": [[1.16, 9.29, 5.87], [6.29, 13.27, 13.85], [14.46, 0.54, 3.32], [3.67, 3.53, 10.86], [10.39, 3.89, 14.27], [13.18, 0.42, 13.85], [3.97, 4.98, 6.61], [3.94, 9.74, 10.78], [14.11, 7.14, 1.42], [13.98, 12.62, 7.09], [3.72, 2.61, 0.52], [7.9, 12.51, 9.12], [8.66, 9.41, 12.05], [2.75, 13.92, 11.98], [7.29, 6.2, 3.23], [2.64, 7.27, 13.31], [9.97, 11.57, 0.04], [13.62, 11.07, 2.42], [10.96, 9.86, 8.4], [0.29, 4.5, 4.43], [1.82, 6.36, 9.59], [10.02, 14.41, 11.66], [3.15, 6.52, 3.16], [10.4, 7.97, 1.06], [12.85, 12.37, 11.27], [1.75, 1.77, 7.99], [6.79, 6.19, 14.19], [7.39, 4.91, 9.27], [7.54, 3.15, 5.73], [11.77, 7.64, 5.17], [11.07, 1.64, 3.98], [12.97, 5.05, 8.45], [3.48, 13.04, 7.96], [3.25, 10.6, 1.63], [0.54, 3.79, 12.28], [0.74, 10.59, 13.41], [7.18, 1.29, 2.19]]}}, "density": {"method": "The volume that VASP's r²SCAN+rVV10 gave after the learned potential's quench.", "known_error": "It was about 4% under the measured density in 32 chalcogenide glasses and films.", "g_per_cm3": 5.86}, "thermal_conductivity": {"method": "Calculated by the harmonic theory of Allen and Feldman, in r²SCAN+rVV10 without spin, by our plane-wave PAW DFT code. That relaxed the cell's atoms again at its volume, to 0.003 eV/Å, and found its force constants by perturbation theory, at 300 eV and Γ. They were interpolated to 4×4×4 wavevectors. The long-ranged forces of the Born charges are left out in this cell, where the filled and empty levels at that k-point, which may be a defect's, lie within 0.5 eV, and the levels there are smeared by 0.05 eV. A mode's diffusivity sums its couplings to the others by the heat flux, and we gave that sum's delta function a Gaussian's standard deviation of 0.32 meV, which is four spacings of the lower half of the modes. The modes have Bose–Einstein statistics, and the structure is frozen at every temperature. Anharmonicity, the long free paths of sound waves, any electrons' heat and a film's interfaces are left out.", "known_error": "It usually reads low, and it failed its check on changes. For about 35 chalcogenide glasses and films at room temperature, it gave a median of about 0.75 of the measured value, and 0.6 to 1.15 for eight in ten. Most bulk selenides read about 0.7, as did Ge₂Sb₂Te₅, the best-measured film, while one laboratory's films and two Te-rich glasses mostly read high. It followed the changes among bulk Ge–Ga–Se glasses, but among like tellurides it did worse than assuming none. Other temperatures are unchecked, and many such glasses soften or crystallise below 600 K.", "at_300_k_w_per_m_k": 0.164, "along_x_y_and_z_at_300_k_w_per_m_k": [0.165, 0.156, 0.171], "by_temperature_w_per_m_k": {"100 K": 0.154, "150 K": 0.16, "200 K": 0.163, "250 K": 0.164, "300 K": 0.164, "400 K": 0.165, "500 K": 0.165, "600 K": 0.165}}, "run_times": ["r²SCAN+rVV10 relaxation, perturbation theory and Allen–Feldman sums in our DFT code (97 atoms): 991 s on 16 vCPUs (AMD EPYC)."]}